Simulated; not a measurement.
{"formula": "Hf2VSi2", "space_group": "P4/mbm", "property": "magnetic ground state among collinear orders", "method": {"name": "r²SCAN", "program": "dft", "known_error": "On metals of V to Ni other than oxides and halides in our tests, it told rightly whether a magnet has a net moment or is an antiferromagnet in 82 of 96, made strong magnets' net moments 14% too large on average, and gave moments to 13 of 22 that have no magnetic order. Its competing phases and elements may have used any of our builds. Put on one zero, their energies agreed within 0.13 meV per atom in nine of ten, but about one magnetic run in fifty ended in another state."}, "notes": ["The moments are spins alone, and a site's is that within a sphere whose radius is about 0.4 of its atom's shortest bond.", "The values with spin–orbit coupling rest on a further run, with no atom moved and the spins started along c. All the others leave it out.", "Plain r²SCAN's moments in the antiferromagnetic metals that we tested were about right where the measured ones are large, but 1 to 2 μB too high where those are about 2 μB or less. Plain r²SCAN also gives moments, small or large, to many metals that have no magnetic order."], "caution": "Some of these results are doubtful; see the notes after them.", "structure": {"cell": {"a": 6.616, "c": 3.761}, "sites": [["Hf", "4g", 0.1744, 0.6744, 0], ["V", "2b", 0, 0, 0.5], ["Si", "4h", 0.3715, 0.8715, 0.5]], "relaxed_in": "r²SCAN", "starting_structure": "a calculated one from the Alexandria database"}, "values": {"magnetic_order": "antiferromagnetic", "kind_of_order_is_decided_in_this_method": true, "net_moment_μB_per_formula_unit": 0.0, "site_moments_μB": {"V": [1.03, -1.03]}, "with_spin_orbit": {"sizes_of_spin_moments_μB": {"V": 1.06}}, "without_it_on_the_same_k_points": {"sizes_of_spin_moments_μB": {"V": 1.05}}, "list_of_orders": [{"order": "the ground state's order (spins opposed in all of the V–V pairs at 3.76 Å, half at 4.66 Å and all at 6.60 Å)", "energy_meV_per_magnetic_atom": -29}, {"order": "spins opposed in all of the V–V pairs at 3.76 Å, all at 4.66 Å and none at 6.60 Å", "energy_meV_per_magnetic_atom": -29}, {"order": "spins opposed in none of the V–V pairs at 3.76 Å, half at 4.66 Å and half at 6.60 Å", "energy_meV_per_magnetic_atom": -17.4}, {"order": "spins opposed in all of the V–V pairs at 3.76 Å, half at 4.66 Å and half at 6.60 Å", "energy_meV_per_magnetic_atom": -16.0}, {"order": "no moments", "energy_meV_per_magnetic_atom": 0}]}, "ground_state": {"method": "r²SCAN", "program": "dft", "energy_above_hull_meV_per_atom": 37}, "notes_on_the_results": {"notes": ["By their coarse meshes of k-points, the list's energies can be several meV off.", "Spins are opposed in all of the V–V pairs at 3.76 Å and in half at 4.68 Å. The spins form alternating (111) layers, 2.9 Å apart. Only some starts reach its moments, and DFT often gives such a metal moments that the real one lacks, so this one's may not be real.", "This is the lowest state found from 11 collinear starts. The list's distances and energies, per V, are from rougher runs with fewer k-points, on the structure relaxed from parallel spins. With the two compared states relaxed and with the full k-points, this state lies 30 meV per V below the state without moments. The list leaves out further states, from −13.3 up.", "By our own fit to the orders' energies, the couplings compete. So a non-collinear order, which this search leaves out, may be lower."]}}